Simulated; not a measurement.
{"formula": "Cs2Ho2PaS6", "space_group": "C2/m", "property": "refractive index and optical absorption", "method": {"name": "r²SCAN+rVV10 by independent particles, moved to HSE06's gap, without excitons, local fields, phonons or spin–orbit coupling", "program": "our DFT code", "known_error": "We have no test on magnets or with 4f electrons held in the core, and in our tests on 54 other crystals with direct gaps over 1.2 eV, it missed the refractive index measured below the gap by 3% on average."}, "notes": ["Spin–orbit coupling, which is left out, splits a partly filled f shell, and may change the gap and this spectrum markedly.", "The onsets share the error of HSE06's gap. We have no test on such magnets, and in our tests on four magnetic dioxides of actinides HSE06 missed the measured gap by 0.3 eV on average.", "Coordinates of k are in the reciprocal axes of the conventional cell.", "The remaining notes are on the crystal's structure and ground state.", "Few compounds of Pa have been made, so a missing competing phase is likelier than usual.", "Ho is calculated as trivalent, with its 4f electrons held in the core, so their moment and levels are left out. Its PAW file is pslibrary's, regenerated with an added f projector that was set by agreement with VASP.", "A partly filled 5f shell has several states in r²SCAN, and a calculation can end in one that is up to 0.1 eV per atom above the lowest, with another gap and another ranking of the magnetic orders.", "r²SCAN puts the filled 5f levels of protactinium too high and the empty ones too low, so the real gap may be much wider than r²SCAN's.", "The ground state's values with spin–orbit coupling are our DFT code's without it, plus the changes that VASP finds in r²SCAN, since our DFT code can't add it with our PAW files that hold 4f electrons in the core.", "r²SCAN+rVV10 can choose the wrong magnetic order, or give one to a crystal that really has none."], "caution": "Some of these results are doubtful; see the notes after them.", "structure": {"cell": {"a": 6.941, "b": 12.04, "c": 8.5, "beta": 106}, "sites": [["Cs", "4g", 0, 0.1677, 0], ["Ho", "4h", 0, 0.3336, 0.5], ["Pa", "2c", 0, 0, 0.5], ["S", "4i", 0.2731, 0, 0.3209], ["S", "8j", 0.2266, 0.1671, 0.6788]], "relaxed_in": "r²SCAN+rVV10", "starting_structure": "a calculated one from the Alexandria database"}, "values": {"refractive_index_at_long_wavelengths": 2.1, "electronic_permittivity": 4.41, "refractive_index_at_589_nm": 2.34, "refractive_index_at_589_nm_by_polarisation": {"perpendicular to the ab plane": 2.08, "along a": 2.45, "along b": 2.47}, "birefringence_at_long_wavelengths": 0.14, "birefringence_at_589_nm": 0.386, "abbe_number": null, "onset_of_direct_absorption_at_1_per_μm_eV": 1.98, "onset_above_band_gap_eV": 0.03, "onset_of_direct_absorption_at_10_per_μm_eV": 4.68, "direct_absorption_at_589_nm_per_μm": 4.0, "efficiency_of_an_ideal_solar_cell_0.5_μm_thick_by_direct_absorption_percent": 18.8}, "ground_state": {"method": "r²SCAN+rVV10", "program": "our DFT code", "energy_above_hull_meV_per_atom": 0, "magnetic_order_without_4f_moments": "ferromagnetic", "kind_of_order_is_decided_in_this_method": false}, "notes_on_the_results": {"notes": ["Every transition is moved up by 1.28 eV, which makes the least direct gap 1.95 eV, as in HSE06. That is also its band gap.", "The transition across r²SCAN+rVV10's least direct gap, at the zone-boundary point k = (0, 1, 0), is weak: its Kane energy 2|p|²/m is 0.04 eV, as a mean over polarisations. The first transition at that point whose mean Kane energy is 1 eV or more lies 2.69 eV higher.", "Some polarisation reaches 1 per μm at 1.97 eV, and at 2.56 eV all of them do, a spread of 0.59 eV. The first polarisation lies at 4° from a and the last nearly perpendicular to the ab plane, 81° apart. In between, the strongest absorption falls back to 2.0 per μm, at 2.40 eV.", "Up to 9 eV, the mean ε₂, smoothed by 0.1 eV, has peaks of 1.0 at 2.2 eV, 5.6 at 5.1 eV and 7.2 at 8.6 eV.", "Light of 589 nm lies above the direct gap, so the index there is the real part of a complex one, which we haven't tested and which can change fast with the wavelength. The mean index doesn't rise from 656 nm to 486, where it is 2.25 and 2.13, so it has no Abbe number.", "Sunlight (AM1.5G) offers 15.8 mA/cm² above the band gap of 1.95 eV, of which a film 500 nm thick on a mirror, with no reflection at its front, absorbs 12.5. With only the radiative loss of a perfect absorber with that gap, a film's efficiency would be 18.8%. That is as uncertain as the absorption near the edge.", "The shift exceeds the gap that it corrects, so the strength of the absorption near the edge is uncertain. Where that absorption is strong, the index is uncertain too, even at long wavelengths. In a magnet one shift for all transitions is crude, and those within an ion's own shell, which colour many such crystals, are missing. With Pa, spin–orbit coupling could lower the edge by anything from almost nothing to about 1.2 eV, and no value from this spectrum is corrected for that. If p, d or f levels of Pa form a band edge, spin–orbit coupling mixes them, which can brighten a weak or forbidden transition, though not one that parity forbids, and can shrink the spread between polarisations. The 4f electrons of Ho are held in the core, so every transition from or to them is missing, and the real crystal can absorb light below these onsets. r²SCAN+rVV10 misplaces the f levels of Pa, so the transitions from or to them are unreliable.", "The remaining notes are on the crystal's structure and ground state.", "The ground state's moments on protactinium are the spins alone, without the orbital moments that spin–orbit coupling brings. The real moments on protactinium, and their order, may be quite different, or they may vanish.", "The magnetic order is undecided, since the lowest states are too close to rank with confidence."]}, "run_times": {"this_property": ["Our DFT code, HSE06 single point with band energies, 2 runs (11 atoms, 3×3×3 k-mesh, bands at 5 k-points, spin-polarised): 4.4 to 7.9 min each on 16 vCPUs (Intel Xeon).", "Our DFT code, PBEsol+U single point, 2 runs (11 atoms, 12 k-points, spin-polarised): 11 to 22 s each on 4 vCPUs (Intel Xeon).", "Our DFT code, PBEsol+U search for the lowest filling of the orbitals (11 atoms, 12 k-points, spin-polarised, light settings): 87 s on 4 vCPUs (Intel Xeon).", "Our DFT code, r²SCAN+rVV10 single point with independent-particle optics, 2 runs (11 atoms, 144 k-points, spin-polarised): 62 s (1 k-point for the optics, 41 empty bands) and 4.1 min (82 empty bands, k·p interpolation between the k-points) on 16 vCPUs.", "Together these used 4.8 vCPU-hours."]}}